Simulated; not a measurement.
{"formula": "Hg3PaSe2Br6", "space_group": "C2/m", "property": "electric field gradients and quadrupole couplings", "method": {"name": "r²SCAN+rVV10", "program": "dft", "known_error": "These runs use the DFT code's usual PAW data, as the ground state did."}, "notes": ["The gradients are for atoms at rest. Vzz is the tensor's principal value of largest size. A coupling is the size of eQVzz/h, for the isotope's tabulated quadrupole moment Q (Stone, IAEA, INDC(NDS)-0833, 2021). A site's number counts its element's sites in the structure's order.", "Spin–orbit coupling is left out, which can move the gradients at and beside Hg and Pa. In our tests it moved some heavy elements' by next to nothing, and Bi's in Bi₂Se₃ by over half.", "The gradients are those of the magnetic state, whose order, uneven filling of the orbitals or slight distortion can give a site a gradient or an asymmetry that the structure's symmetry forbids. Where it makes a site's atoms differ, the largest is given. An NQR line leaves out the hyperfine field of that order, which would split it.", "The remaining notes are on the crystal's structure and ground state.", "Few compounds of Pa have been made, so a missing competing phase is likelier than usual.", "r²SCAN+rVV10 can choose the wrong magnetic order, or give one to a crystal that really has none."], "caution": "The crystal's structure or ground state is in some doubt; see the notes after the results.", "structure": {"cell": {"a": 17.03, "b": 7.53, "c": 6.859, "beta": 114.5}, "sites": [["Hg", "2a", 0, 0, 0], ["Hg", "4e", 0.25, 0.25, 0], ["Pa", "2d", 0, 0.5, 0.5], ["Se", "4i", 0.1828, 0, 0.1179], ["Br", "4i", 0.4124, 0, 0.0648], ["Br", "8j", 0.107, 0.2466, 0.4702]], "relaxed_in": "r²SCAN+rVV10", "starting_structure": "a calculated one from the Alexandria database"}, "values": {"sites": {"Hg1": {"Vzz_1e21_V_per_m2": -27.0, "asymmetry": 0.26, "Vzz_axis": "towards a neighbouring Se", "isotope": "201Hg", "quadrupole_coupling_size_MHz": 252, "highest_NQR_line_MHz": 128}, "Hg2": {"Vzz_1e21_V_per_m2": -59.5, "asymmetry": 0.18, "Vzz_axis": "towards a neighbouring Se", "isotope": "201Hg", "quadrupole_coupling_size_MHz": 557, "highest_NQR_line_MHz": 280}, "Pa": {"Vzz_1e21_V_per_m2": null}, "Se": {"Vzz_1e21_V_per_m2": -31.0, "asymmetry": 0.01}, "Br1": {"Vzz_1e21_V_per_m2": 6.64, "asymmetry": 0.02, "isotope": "79Br", "quadrupole_coupling_size_MHz": 49.6, "highest_NQR_line_MHz": 24.8}, "Br2": {"Vzz_1e21_V_per_m2": -7.96, "asymmetry": 0.72, "isotope": "79Br", "quadrupole_coupling_size_MHz": 59.4, "highest_NQR_line_MHz": 32.1}}}, "ground_state": {"method": "r²SCAN+rVV10", "program": "dft", "energy_above_hull_meV_per_atom": 75, "magnetic_order": "antiferromagnetic", "kind_of_order_is_decided_in_this_method": false}, "notes_on_the_results": {"notes": ["In 10²¹ V/m², Vzz comes out as +5.15 (asymmetry 0.56) at Pa. That isn't given as a value, since the f shell may be partly filled, and this calculation can't be relied on for which of its orbitals are filled.", "We haven't compared a gradient at Hg1 and Hg2 with measurement, so the known error doesn't cover it.", "The remaining notes are on the crystal's structure and ground state.", "Started from a learned potential's guess instead, DFT relaxes the crystal into another form, with space group C2/m and 31.53 Å³ per atom, which is 17 meV per atom lower, and which the energy above the hull doesn't count.", "The ground state's band edges weren't searched for again with spin–orbit coupling, so its gap with that may be too wide.", "In r²SCAN+rVV10, a gap as narrow as this crystal's is often half the real one, or less."]}, "run_times": {"this_property": ["r²SCAN+rVV10 single point with electric field gradients (24 atoms, 120 k-points, spin-polarised): 1.8 min on 16 vCPUs (Intel Xeon)."]}}